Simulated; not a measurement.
{"formula": "NiRh2S2", "space_group": "Ibam", "property": "relaxed structure and formation energy", "method": {"name": "r²SCAN", "program": "dft", "known_error": "On compounds other than oxides and halides in our tests, it missed measured formation enthalpies by 0.06 eV per atom and volumes by 1.6% on average. Its competing phases and elements may have used any of our builds. Put on one zero, their energies agreed within 0.13 meV per atom in nine of ten, but about one magnetic run in fifty ended in another state."}, "notes": ["A learned potential took the relaxation's first steps, and DFT finished it. No distortion of lower symmetry was looked for, except any that an order of spins or orbitals brings, so the crystal may be unstable against one.", "The hull is built from a list of measured and predicted phases of these elements, in the same method. Most of those were relaxed by a learned potential and then loosely by DFT, which in a few left the potential's cell as it was.", "In our tests the cohesive energies of 22 transition metals missed by 0.4 eV per atom on average, and a compound carries its elements' errors in proportion.", "The formation energy is relative to ferromagnetic fcc Ni, fcc Rh and orthorhombic S₈.", "Our list of phases has no other structure of this formula, so none was compared."], "caution": "Some of these results are doubtful; see the notes after them.", "values": {"formation_energy_eV_per_atom": -0.358, "energy_above_hull_meV_per_atom": 109, "cohesive_energy_eV_per_atom": 4.65, "band_gap_eV": 0.0, "states_at_fermi_level_per_eV_per_atom": 0.24, "unenhanced_sommerfeld_coefficient_mJ_per_K2_per_mol_of_atoms": 0.57, "density_g_per_cm3": 8.1, "volume_Å3_per_atom": 13.48, "magnetic_order": "none", "dimensions_of_bonding": 3, "is_polar": false, "nearest_neighbours_Å": {"Rh–S": 2.25, "Ni–S": 2.27}, "neighbours": {"Ni": "4 S at 2.27 Å, 2 Ni at 2.37 Å and 4 Rh at 2.78 Å [NiS₄ tetrahedron, angles 104 to 117°]", "Rh": "5 S at 2.25 to 2.74 Å, 3 Rh (2 at 2.74 and 1 at 2.76 Å) and 2 Ni at 2.78 Å", "S": "5 Rh at 2.25 to 2.74 Å and 2 Ni at 2.27 Å"}, "lowest_mixture_of_other_formulas": [{"formula": "Rh17S15", "space_group": "Pm-3m", "share_of_atoms": 0.753, "formation_energy_eV_per_atom": -0.553, "structure_is_from": "the Materials Project"}, {"formula": "Ni", "share_of_atoms": 0.129}, {"formula": "Ni3S2", "space_group": "R32", "share_of_atoms": 0.118, "formation_energy_eV_per_atom": -0.432, "structure_is_from": "the Materials Project"}], "energy_above_that_mixture_meV_per_atom": 109}, "structure": {"cell": {"a": 5.782, "b": 9.826, "c": 4.745}, "sites": [["Ni", "4a", 0, 0, 0.25], ["Rh", "8j", 0.1184, 0.3779, 0], ["S", "8j", 0.2301, 0.1424, 0]], "relaxed_in": "r²SCAN", "before_relaxation": {"source": "a calculated one from the Alexandria database", "space_group": "Ibam", "cell": {"a": 5.828, "b": 9.899, "c": 4.789}, "sites": [["Ni", "4a", 0, 0, 0.25], ["Rh", "8j", 0.1194, 0.3786, 0], ["S", "8j", 0.2299, 0.1434, 0]]}}, "notes_on_the_results": {"notes": ["The states at the Fermi level are averaged over about 0.1 eV. Its bands overlap so little that this average may be what gives it most of them, so they and the Sommerfeld coefficient are only rough.", "Through its 4 S, Ni shares edges with 2 Ni and 4 Rh, and corners with 12 Rh. Through its 5 S, Rh shares edges with 2 Ni and 7 Rh, and corners with 6 Ni and 6 Rh (Rh–S–Rh 111 to 177°).", "No lower state came from starting with parallel or opposed spins.", "It has no gap, as the valence and conduction bands overlap, by at least 0.18 eV."]}, "run_times": {"relaxation_and_ground_state": ["The learned potential PET-OMat, first guess at the structure, which DFT may not use (10 atoms): 10 s on 4 vCPUs (AMD EPYC).", "r²SCAN single point, 9 runs (10 atoms): from 9 s (72 k-points, spin-polarised) to 26 s (768 k-points) on 4 vCPUs, summing to 2.5 min.", "r²SCAN single point, 4 runs (20 atoms, spin-polarised, light settings): from 15 s (160 k-points) to 39 s (216 k-points) on 16 vCPUs (AMD EPYC), summing to 1.8 min.", "r²SCAN relaxation (10 atoms, 300 k-points, 6 steps): 9 s on 16 vCPUs (AMD EPYC).", "r²SCAN single point with band energies, 2 runs (10 atoms, 320 k-points): 12 s (bands at 270 k-points) and 22 s (bands at 963 k-points) on 16 vCPUs.", "r²SCAN single point with band energies, 2 runs (10 atoms, 320 k-points): 13 s (bands at 17 k-points) and 16 s (bands at 30 k-points) on 4 vCPUs (AMD EPYC).", "Together these used 52 vCPU-minutes."]}}